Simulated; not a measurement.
{"formula": "Li2CeP2", "space_group": "P-3m1", "property": "lattice thermal conductivity", "of": {"temperature_K": 300}, "method": {"name": "the phonons' Boltzmann equation with three-phonon, four-phonon and isotope scattering, and wave-like tunnelling between branches, on forces from r²SCAN", "program": "The DFT code, phono3py 4.13 and FourPhonon 1.3, with our own scripts for the force constants", "known_error": "In our test of r²SCAN near 300 K on 44 crystals that are bonded in three dimensions, it lay typically 13% above single crystals' measured values and 50% above polycrystals', and one in ten was off by a factor of 2."}, "notes": ["The crystal is taken as perfectly ordered, and any mixing of its elements on one kind of site, as in a solid solution, would usually lower the conductivity, and greatly if their masses differ widely.", "The conductivity is a mean over directions, for the perfect lattice as it is at 0 K, whether or not that survives to this temperature.", "The force constants were fitted to the forces in 114 randomly displaced supercells, with Born charges found by perturbation theory with r²SCAN.", "The strongest bonds set the cubic forces' share, which says little of a loosely held atom.", "The carriers' medians are weighted by the heat that each mode carries, and that of the free path needn't be the product of the other two. These medians follow whichever modes still carry the heat, so more scattering can raise them.", "Branches are counted from the lowest at each wavevector.", "The phonons' mesh has 3,179 wavevectors, and a listed mode's share of the heat is that of all its equivalent wavevectors together. The modes nearest Γ also stand for the longer waves that the mesh misses, so their shares, and those of the lowest frequencies, depend on the mesh.", "Tunnelling between branches is in the conductivity, and is left out of the shares of the heat and of the medians.", "The grains' walls are taken to scatter every phonon. The values by axis within one grain include tunnelling.", "Wavevectors q are in the reciprocal axes of the conventional cell.", "The remaining notes are on the crystal's structure and ground state.", "r²SCAN leaves the 4f electron of trivalent Ce at the Fermi level, which can make an insulator a metal. A partly filled 4f shell has several states in r²SCAN, and a calculation can end in one that is up to 0.1 eV per atom above the lowest."], "caution": "The crystal's structure or ground state is in some doubt; see the notes after the results.", "structure": {"cell": {"a": 4.152, "c": 6.656}, "sites": [["Li", "2d", "1/3", "2/3", 0.3787], ["Ce", "1a", 0, 0, 0], ["P", "2d", "1/3", "2/3", 0.7687]], "relaxed_in": "r²SCAN", "starting_structure": "a calculated one from the Materials Project"}, "values": {"conductivity_W_per_m_K": 9.6, "conductivity_by_axis_W_per_m_K": {"a": 11, "b": 11, "c": 6.8}, "isotopically_pure_conductivity_W_per_m_K": 9.7, "conductivity_in_100_nm_grains_W_per_m_K": 5.3, "conductivity_by_axis_within_one_100_nm_grain_W_per_m_K": {"a": 6.6, "b": 6.6, "c": 2.6}, "frequency_below_which_heat_is_carried_in_100_nm_grains_cm-1": {"50%": 88, "90%": 220}, "percent_of_heat_by_the_lowest_three_branches_in_100_nm_grains": 80, "lattice_thermal_diffusivity_mm2_per_s": 5.2, "isochoric_heat_capacity_MJ_per_m3_K": 1.84, "heat_carriers": {"median_free_path_nm": 60, "median_speed_km_per_s": 2.9, "median_lifetime_ps": 20, "percent_of_heat_capacity_that_carries_half_the_heat": 0.96}, "frequency_below_which_heat_is_carried_cm-1": {"50%": 57, "90%": 186}, "percent_of_heat_by_frequency_cm-1": {"0 to 25": 17, "25 to 50": 25, "50 to 75": 18, "75 to 100": 14, "100 to 125": 10, "125 to 150": 4, "150 to 175": 0, "175 to 200": 3, "200 to 225": 3, "225 to 250": 2, "over 250": 3}, "percent_of_heat_by_branch": {"1": 25, "2": 27, "3": 37, "4": 2, "5": 2, "6": 1, "7 to 15": 6}, "modes_that_carry_the_most_heat": [{"branch": 3, "at": "q = (0, 0, 1/11)", "equivalent_wavevectors": 2, "frequency_cm-1": 23, "speed_km_per_s": 5.0, "lifetime_ps": 440, "percent_of_heat": 5.1}, {"branch": 3, "at": "q = (0, 1/17, 1/11)", "equivalent_wavevectors": 6, "frequency_cm-1": 37, "speed_km_per_s": 5.1, "lifetime_ps": 130, "percent_of_heat": 4.3}, {"branch": 3, "at": "q = (1/17, 0, 0)", "equivalent_wavevectors": 6, "frequency_cm-1": 31, "speed_km_per_s": 5.5, "lifetime_ps": 84, "percent_of_heat": 4.1}, {"branch": 1, "at": "q = (1/17, 0, 1/11)", "equivalent_wavevectors": 6, "frequency_cm-1": 22, "speed_km_per_s": 3.0, "lifetime_ps": 300, "percent_of_heat": 3.6}, {"branch": 2, "at": "q = (1/17, 0, 0)", "equivalent_wavevectors": 6, "frequency_cm-1": 19, "speed_km_per_s": 3.4, "lifetime_ps": 140, "percent_of_heat": 2.5}, {"branch": 2, "at": "q = (1/17, 0, 1/11)", "equivalent_wavevectors": 6, "frequency_cm-1": 23, "speed_km_per_s": 3.1, "lifetime_ps": 190, "percent_of_heat": 2.5}, {"branch": 1, "at": "q = (0, 1/17, 1/11)", "equivalent_wavevectors": 6, "frequency_cm-1": 22, "speed_km_per_s": 3.1, "lifetime_ps": 130, "percent_of_heat": 1.6}, {"branch": 1, "at": "q = (0, 1/17, 2/11)", "equivalent_wavevectors": 6, "frequency_cm-1": 32, "speed_km_per_s": 2.9, "lifetime_ps": 150, "percent_of_heat": 1.4}], "heat_capacity_weighted_anharmonic_linewidth_percent_of_frequency": 1.2, "cubic_forces_at_classical_thermal_displacements_percent_of_harmonic": 19, "four_phonon_percent_of_heat_carrying_phonons_scattering": 5, "tunnelling_percent_of_conductivity": 1}, "ground_state": {"method": "r²SCAN", "program": "dft", "energy_above_hull_meV_per_atom": 10, "magnetic_order": "none"}, "notes_on_the_results": {"notes": ["The conductivity would be 6% higher without four-phonon scattering, and 1% lower in the relaxation-time approximation.", "Our own correction for the longest sound waves, which phono3py's mesh samples poorly, gives 11% of the conductivity.", "By the fitted force constants, the lowest optical mode at Γ is 179 cm⁻¹, moving the atoms mostly perpendicular to c, with 47% of its kinetic energy on P, 35% on Ce and 18% on Li; and the lowest mode of the waves that double the cell, at A, is 52 cm⁻¹, moving the atoms mostly perpendicular to c, with 76% of its kinetic energy on Ce and 22% on P. A mode can be low because its atoms are heavy, so these shares needn't show which atom is held most loosely.", "A separate calculation of its harmonic spectrum, by frozen waves, found no imaginary mode at its own wavevectors.", "The remaining notes are on the crystal's structure and ground state.", "At its size, the gap in r²SCAN is typically 20 to 40% too narrow, by our tests, and can be under half the real one.", "Its Ce comes out tetravalent, with no moment, which is doubtful in a compound without N, O, F or Cl: in our tests Ce was trivalent in all 30 such compounds that had a gap and a measured structure, though most of their formulas ask for that. So the real crystal, if it exists, may have moments on Ce, and then a narrower gap or none, whatever the method's usual error."]}, "run_times": {"this_property": ["Drawing of randomly displaced supercells: 1 s on 4 vCPUs (AMD EPYC).", "r²SCAN single point, 100 runs: from 9 s (20 atoms, 16 k-points) to 25 s (25 atoms, 18 k-points) on 4 vCPUs (AMD EPYC), summing to 28 min.", "r²SCAN single point, 18 runs (30 atoms): from 7 s (18 k-points) to 15 s (36 k-points) on 16 vCPUs (AMD EPYC), summing to 2.9 min.", "r²SCAN DFPT permittivity and Born charges with their ground state (5 atoms, 288 k-points, 288-point k-mesh for the field's response in a reduced basis, 1,920-point k-mesh for the sum of the electric susceptibility): 3.7 min on 4 vCPUs (Intel Xeon Platinum 8488C).", "phono3py and FourPhonon, phonon Boltzmann transport with three-phonon scattering and randomly sampled four-phonon processes, after a fit of force constants to given forces (5 atoms, 3,179 three-phonon q-points): 3.7 min on 16 vCPUs (AMD EPYC).", "Together these used 3.9 vCPU-hours."]}}